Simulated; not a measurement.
{"formula": "Cd2GeAs4", "space_group": "Pnma", "property": "infrared spectrum", "method": {"name": "r²SCAN, from the harmonic vibrations at Γ and the Born charges", "program": "dft", "known_error": "In our tests of r²SCAN on 200 measured infrared and Raman lines of 41 crystals, half of the frequencies were within 1.6% and nine in ten within 7%, soft ones worst, but no intensity was compared with a measurement."}, "notes": ["By symmetry, the optical modes are 12Ag + 9B1g + 12B2g + 9B3g, seen in Raman spectra alone; 11B1u + 8B2u + 11B3u, seen in infrared spectra alone; and 9Au, seen in neither.", "Only a few kinds of bond are examined in naming a mode's motion, so it may also stretch others.", "The lines are at their harmonic, transverse frequencies. Stability away from Γ wasn't calculated. Intensities are areas, averaged over directions and for a mole of the formula as it's written. A relative one has the largest as 100, and is null where symmetry forbids the line. Brackets give the direction of the field that is absorbed. Only the main shares of the kinetic energy are given."], "caution": "Some of these results are doubtful; see the notes after them.", "structure": {"cell": {"a": 7.292, "b": 7.466, "c": 12.738}, "sites": [["Cd", "8d", 0.0948, 0.021, 0.1298], ["Ge", "4c", 0.4184, 0.25, 0.9184], ["As", "4c", 0.0942, 0.25, 0.9622], ["As", "4c", 0.1103, 0.25, 0.4219], ["As", "8d", 0.0439, 0.5108, 0.6749]], "relaxed_in": "r²SCAN", "starting_structure": "a measured one from the Crystallography Open Database"}, "values": {"infrared_active_lines": 30, "strongest_line_cm-1": 201, "its_intensity_km_per_mol": 143, "total_intensity_km_per_mol": 876, "highest_polar_longitudinal_frequency_cm-1": 284, "lines": [{"frequency_cm-1": 32, "symmetry": "Au", "relative_intensity": null, "raman_active": false, "kinetic_energy": "As 53%, Cd 34%"}, {"frequency_cm-1": 40, "symmetry": "Au", "relative_intensity": null, "raman_active": false, "kinetic_energy": "Cd 52%, As 42%"}, {"frequency_cm-1": 42, "symmetry": "Ag", "relative_intensity": null, "raman_active": true, "kinetic_energy": "Cd 70%, As 26%"}, {"frequency_cm-1": 44, "symmetry": "B1g", "relative_intensity": null, "raman_active": true, "kinetic_energy": "Cd 87%"}, {"frequency_cm-1": 45, "symmetry": "B2g", "relative_intensity": null, "raman_active": true, "kinetic_energy": "Cd 68%, As 26%"}, {"frequency_cm-1": 45, "symmetry": "B3g", "relative_intensity": null, "raman_active": true, "kinetic_energy": "Cd 66%, As 32%"}, {"frequency_cm-1": 45, "symmetry": "B1u (∥ c)", "relative_intensity": 1, "raman_active": false, "kinetic_energy": "As 46%, Cd 41%"}, {"frequency_cm-1": 45, "symmetry": "B2u (∥ b)", "relative_intensity": 4, "raman_active": false, "kinetic_energy": "Cd 62%, As 34%"}, {"frequency_cm-1": 50, "symmetry": "Ag", "relative_intensity": null, "raman_active": true, "kinetic_energy": "Cd 61%, As 35%"}, {"frequency_cm-1": 52, "symmetry": "B3u (∥ a)", "relative_intensity": 1, "raman_active": false, "kinetic_energy": "Cd 49%, As 42%"}, {"frequency_cm-1": 60, "symmetry": "B1g", "relative_intensity": null, "raman_active": true, "kinetic_energy": "Cd 59%, As 41%"}, {"frequency_cm-1": 60, "symmetry": "B3g", "relative_intensity": null, "raman_active": true, "kinetic_energy": "Cd 83%, As 16%"}, {"frequency_cm-1": 60, "symmetry": "B2u (∥ b)", "relative_intensity": 14, "raman_active": false, "kinetic_energy": "Cd 64%, As 30%"}, {"frequency_cm-1": 69, "symmetry": "B2g", "relative_intensity": null, "raman_active": true, "kinetic_energy": "Cd 54%, As 35%"}, {"frequency_cm-1": 69, "symmetry": "B3u (∥ a)", "relative_intensity": 6, "raman_active": false, "kinetic_energy": "Cd 56%, As 27%, Ge 18%"}, {"frequency_cm-1": 70, "symmetry": "Ag", "relative_intensity": null, "raman_active": true, "kinetic_energy": "Cd 41%, As 40%, Ge 19%"}, {"frequency_cm-1": 73, "symmetry": "B3g", "relative_intensity": null, "raman_active": true, "kinetic_energy": "As 80%"}, {"frequency_cm-1": 74, "symmetry": "Au", "relative_intensity": null, "raman_active": false, "kinetic_energy": "Cd 77%, As 19%"}, {"frequency_cm-1": 75, "symmetry": "B1u (∥ c)", "relative_intensity": 3, "raman_active": false, "kinetic_energy": "Cd 49%, As 34%, Ge 17%"}, {"frequency_cm-1": 77, "symmetry": "B1g", "relative_intensity": null, "raman_active": true, "kinetic_energy": "As 69%, Ge 21%"}, {"frequency_cm-1": 84, "symmetry": "B1g", "relative_intensity": null, "raman_active": true, "kinetic_energy": "Cd 83%, As 17%"}, {"frequency_cm-1": 84, "symmetry": "B3g", "relative_intensity": null, "raman_active": true, "kinetic_energy": "Cd 64%, As 23%"}, {"frequency_cm-1": 85, "symmetry": "Au", "relative_intensity": null, "raman_active": false, "kinetic_energy": "Cd 80%, As 18%"}, {"frequency_cm-1": 86, "symmetry": "B2g", "relative_intensity": null, "raman_active": true, "kinetic_energy": "As 60%, Cd 27%"}, {"frequency_cm-1": 89, "symmetry": "B2u (∥ b)", "relative_intensity": 0, "raman_active": false, "kinetic_energy": "Cd 71%, As 24%"}, {"frequency_cm-1": 89, "symmetry": "Ag", "relative_intensity": null, "raman_active": true, "kinetic_energy": "As 58%, Ge 25%, Cd 16%"}, {"frequency_cm-1": 95, "symmetry": "B3u (∥ a)", "relative_intensity": 0, "raman_active": false, "kinetic_energy": "As 50%, Cd 33%, Ge 17%"}, {"frequency_cm-1": 97, "symmetry": "B1u (∥ c)", "relative_intensity": 25, "raman_active": false, "kinetic_energy": "Cd 65%, As 19%, Ge 16%"}, {"frequency_cm-1": 99, "symmetry": "B2g", "relative_intensity": null, "raman_active": true, "kinetic_energy": "As 41%, Ge 33%, Cd 26%"}, {"frequency_cm-1": 101, "symmetry": "Ag", "relative_intensity": null, "raman_active": true, "kinetic_energy": "As 73%, Ge 20%"}, {"frequency_cm-1": 105, "symmetry": "B2g", "relative_intensity": null, "raman_active": true, "kinetic_energy": "As 54%, Cd 37%"}, {"frequency_cm-1": 114, "symmetry": "B3u (∥ a)", "relative_intensity": 52, "raman_active": false, "kinetic_energy": "As 63%, Cd 30%"}, {"frequency_cm-1": 118, "symmetry": "B1u (∥ c)", "relative_intensity": 3, "raman_active": false, "kinetic_energy": "As 79%"}, {"frequency_cm-1": 121, "symmetry": "B1g", "relative_intensity": null, "raman_active": true, "kinetic_energy": "As 66%, Ge 19%, Cd 15%"}, {"frequency_cm-1": 121, "symmetry": "B3u (∥ a)", "relative_intensity": 4, "raman_active": false, "kinetic_energy": "Cd 49%, As 35%, Ge 16%"}, {"frequency_cm-1": 131, "symmetry": "B2g", "relative_intensity": null, "raman_active": true, "kinetic_energy": "As 49%, Cd 39%"}, {"frequency_cm-1": 136, "symmetry": "B2u (∥ b)", "relative_intensity": 38, "raman_active": false, "kinetic_energy": "As 64%, Cd 29%"}, {"frequency_cm-1": 137, "symmetry": "B3g", "relative_intensity": null, "raman_active": true, "kinetic_energy": "Cd 48%, As 39%"}, {"frequency_cm-1": 139, "symmetry": "Au", "relative_intensity": null, "raman_active": false, "kinetic_energy": "As 71%, Cd 18%"}, {"frequency_cm-1": 140, "symmetry": "B1u (∥ c)", "relative_intensity": 20, "raman_active": false, "kinetic_energy": "Cd 70%, As 18%"}, {"frequency_cm-1": 145, "symmetry": "Ag", "relative_intensity": null, "raman_active": true, "kinetic_energy": "Cd 68%, As 23%"}, {"frequency_cm-1": 164, "symmetry": "B1u (∥ c)", "relative_intensity": 19, "raman_active": false, "kinetic_energy": "As 95%"}, {"frequency_cm-1": 166, "symmetry": "Ag", "relative_intensity": null, "raman_active": true, "kinetic_energy": "As 80%"}, {"frequency_cm-1": 169, "symmetry": "B2u (∥ b)", "relative_intensity": 66, "raman_active": false, "kinetic_energy": "As 78%, Cd 17%"}, {"frequency_cm-1": 174, "symmetry": "Au", "relative_intensity": null, "raman_active": false, "kinetic_energy": "As 74%, Cd 21%"}, {"frequency_cm-1": 177, "symmetry": "B3g", "relative_intensity": null, "raman_active": true, "kinetic_energy": "As 98%"}, {"frequency_cm-1": 177, "symmetry": "B2g", "relative_intensity": null, "raman_active": true, "kinetic_energy": "As 76%, Cd 22%"}, {"frequency_cm-1": 181, "symmetry": "B3u (∥ a)", "relative_intensity": 0, "raman_active": false, "kinetic_energy": "As 75%, Cd 23%"}, {"frequency_cm-1": 191, "symmetry": "B1g", "relative_intensity": null, "raman_active": true, "kinetic_energy": "As 79%, Cd 21%"}, {"frequency_cm-1": 191, "symmetry": "Ag", "relative_intensity": null, "raman_active": true, "kinetic_energy": "As 97%"}, {"frequency_cm-1": 191, "symmetry": "B2g", "relative_intensity": null, "raman_active": true, "kinetic_energy": "As 97%"}, {"frequency_cm-1": 191, "symmetry": "B3u (∥ a)", "relative_intensity": 2, "raman_active": false, "kinetic_energy": "As 91%"}, {"frequency_cm-1": 192, "symmetry": "B1u (∥ c)", "relative_intensity": 3, "raman_active": false, "kinetic_energy": "As 96%"}, {"frequency_cm-1": 197, "symmetry": "B1g", "relative_intensity": null, "raman_active": true, "kinetic_energy": "As 74%, Cd 25%"}, {"frequency_cm-1": 198, "symmetry": "B2g", "relative_intensity": null, "raman_active": true, "kinetic_energy": "As 72%, Cd 24%"}, {"frequency_cm-1": 200, "symmetry": "Au", "relative_intensity": null, "raman_active": false, "kinetic_energy": "As 84%, Cd 16%"}, {"frequency_cm-1": 201, "symmetry": "B1u (∥ c)", "relative_intensity": 100, "raman_active": false, "kinetic_energy": "As 81%, Cd 18%"}, {"frequency_cm-1": 202, "symmetry": "B3g", "relative_intensity": null, "raman_active": true, "kinetic_energy": "As 72%, Cd 28%"}, {"frequency_cm-1": 202, "symmetry": "Ag", "relative_intensity": null, "raman_active": true, "kinetic_energy": "As 76%, Cd 18%"}, {"frequency_cm-1": 204, "symmetry": "B3u (∥ a)", "relative_intensity": 84, "raman_active": false, "kinetic_energy": "As 85%"}, {"frequency_cm-1": 208, "symmetry": "B2u (∥ b)", "relative_intensity": 6, "raman_active": false, "kinetic_energy": "As 81%, Cd 18%"}, {"frequency_cm-1": 241, "symmetry": "B2u (∥ b)", "relative_intensity": 9, "raman_active": false, "kinetic_energy": "As 72%, Ge 28%", "motion": "stretches As–As and Ge–As"}, {"frequency_cm-1": 242, "symmetry": "Au", "relative_intensity": null, "raman_active": false, "kinetic_energy": "As 61%, Ge 38%", "motion": "stretches Ge–As"}, {"frequency_cm-1": 243, "symmetry": "B1g", "relative_intensity": null, "raman_active": true, "kinetic_energy": "As 86%", "motion": "stretches As–As"}, {"frequency_cm-1": 243, "symmetry": "B3g", "relative_intensity": null, "raman_active": true, "kinetic_energy": "As 62%, Ge 37%", "motion": "stretches Ge–As"}, {"frequency_cm-1": 246, "symmetry": "B3g", "relative_intensity": null, "raman_active": true, "kinetic_energy": "As 77%, Ge 22%", "motion": "stretches As–As and Ge–As"}, {"frequency_cm-1": 247, "symmetry": "B2g", "relative_intensity": null, "raman_active": true, "kinetic_energy": "As 70%, Ge 29%", "motion": "stretches Ge–As"}, {"frequency_cm-1": 248, "symmetry": "Au", "relative_intensity": null, "raman_active": false, "kinetic_energy": "As 79%, Ge 21%", "motion": "stretches As–As and Ge–As"}, {"frequency_cm-1": 248, "symmetry": "Ag", "relative_intensity": null, "raman_active": true, "kinetic_energy": "As 71%, Ge 29%", "motion": "stretches Ge–As"}, {"frequency_cm-1": 248, "symmetry": "B1u (∥ c)", "relative_intensity": 21, "raman_active": false, "kinetic_energy": "As 52%, Ge 48%", "motion": "stretches Ge–As"}, {"frequency_cm-1": 249, "symmetry": "B3u (∥ a)", "relative_intensity": 0, "raman_active": false, "kinetic_energy": "Ge 50%, As 50%", "motion": "stretches Ge–As"}, {"frequency_cm-1": 249, "symmetry": "B1g", "relative_intensity": null, "raman_active": true, "kinetic_energy": "As 55%, Ge 44%", "motion": "stretches Ge–As"}, {"frequency_cm-1": 250, "symmetry": "B2u (∥ b)", "relative_intensity": 53, "raman_active": false, "kinetic_energy": "As 67%, Ge 33%", "motion": "stretches Ge–As and As–As"}, {"frequency_cm-1": 255, "symmetry": "B1u (∥ c)", "relative_intensity": 0, "raman_active": false, "kinetic_energy": "As 73%, Ge 27%", "motion": "stretches Ge–As and As–As"}, {"frequency_cm-1": 256, "symmetry": "B3u (∥ a)", "relative_intensity": 8, "raman_active": false, "kinetic_energy": "As 79%, Ge 21%", "motion": "stretches As–As and Ge–As"}, {"frequency_cm-1": 260, "symmetry": "Ag", "relative_intensity": null, "raman_active": true, "kinetic_energy": "As 69%, Ge 30%", "motion": "stretches Ge–As and As–As"}, {"frequency_cm-1": 262, "symmetry": "B2g", "relative_intensity": null, "raman_active": true, "kinetic_energy": "As 69%, Ge 30%", "motion": "stretches Ge–As and As–As"}, {"frequency_cm-1": 279, "symmetry": "Ag", "relative_intensity": null, "raman_active": true, "kinetic_energy": "As 52%, Ge 48%", "motion": "stretches Ge–As"}, {"frequency_cm-1": 279, "symmetry": "B1u (∥ c)", "relative_intensity": 12, "raman_active": false, "kinetic_energy": "As 58%, Ge 42%", "motion": "stretches Ge–As"}, {"frequency_cm-1": 281, "symmetry": "B3u (∥ a)", "relative_intensity": 56, "raman_active": false, "kinetic_energy": "As 54%, Ge 46%", "motion": "stretches Ge–As"}, {"frequency_cm-1": 285, "symmetry": "B2g", "relative_intensity": null, "raman_active": true, "kinetic_energy": "Ge 51%, As 49%", "motion": "stretches Ge–As"}]}, "ground_state": {"method": "r²SCAN", "program": "dft", "energy_above_hull_meV_per_atom": 2, "magnetic_order": "none"}, "notes_on_the_results": {"notes": ["The second strongest line, at 204 cm⁻¹, is 84% as strong as the strongest, so a small error could make them change places.", "The Born charges, as means over directions and each element's atoms, are 2.38 for Cd, 1.35 for Ge and −1.52 for As. A line's dipole needn't follow from the mean Born charges, since their principal values run from 1.62 to 2.94 for Cd, from 0.54 to 2.02 for Ge and from −2.97 to 0.18 for As.", "The remaining notes are on the crystal's structure and ground state.", "In r²SCAN, a gap as narrow as this crystal's is often half the real one, or less."]}, "run_times": {"this_property": ["r²SCAN DFPT Γ-point phonons, permittivity and Born charges with their ground state (28 atoms, 75 k-points, 196-point k-mesh for the density and further k-points of its own for the field's response): 24 min on 16 vCPUs (AMD EPYC)."]}}